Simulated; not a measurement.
{"series": "On GaF₃(01-12) at its fivefold site, one Ga atom takes one C₂H₅ after another", "what_changes": "their number", "about": "These values are gathered from the members' own records, and the series may have further members that aren't given here. A pair of members is compared in the methods that have both. The methods disagree on it if two put it in opposite orders, each by more than any stated margin, and it's otherwise too close to tell if one is within that margin. Signs are counted likewise. A percentage is null where the mean size is within the margin. Agreement between methods doesn't show that they're right.", "quantities": [{"quantity": "the energy of the whole removal from this site, in eV", "methods_and_checks": ["A model of a step in thermal atomic layer etching. Materials and reagents are varied systematically, so this pair needn't be a known or workable etch. Each value is the energy of its equation's right side less the left, so a large positive one is a very unfavourable step. What isn't in square brackets is a gas. Each gas is the one written molecule, though some would condense or form dimers, as those of Al and Ga do strongly. Plane-wave PAW DFT, with no zero-point terms. Learned potentials proposed the structures, r²SCAN+rVV10 converged them, and any other method is a single point on those. RPBE has no dispersion term, so can put a state that dispersion binds, as it does a large adsorbed molecule, far too high. This sort missed our check against the temperatures at which chlorosilanes and TiCl₄ begin to etch fluoride powders, which tests only an order. Over 17 cases, the energy of an atom's whole removal from one flat face in r²SCAN+rVV10 put 28 of 38 like pairs (74%) in the measured order, where the mark was 75% and chance gives 50%. Those cases rest on seven slabs, and no other ligand or sort of surface was tested. With two or more ligands on the atom, one search alone can miss a far lower form. "], "members": [{"member": "1", "note": "[surface] + C₂H₆ → [vacancy] + GaF₂(C₂H₅) + HF. In r²SCAN+rVV10 the vacancy can heal by 1.1 eV.", "r²SCAN+rVV10": 5.35, "HSE06-D3(BJ)": 4.73, "rev-vdW-DF2": 4.23, "RPBE": 2.83, "ωB97M-V": 5.08}, {"member": "2", "note": "[surface] + 2 C₂H₆ → [vacancy] + GaF(C₂H₅)₂ + 2 HF. In r²SCAN+rVV10 the vacancy can heal by 1.1 eV.", "r²SCAN+rVV10": 6.51, "HSE06-D3(BJ)": 5.78, "rev-vdW-DF2": 5.32, "RPBE": 3.98, "ωB97M-V": 6.17}, {"member": "3", "note": "[surface] + 3 C₂H₆ → [vacancy] + Ga(C₂H₅)₃ + 3 HF. In r²SCAN+rVV10 the vacancy can heal by 1.1 eV.", "r²SCAN+rVV10": 7.96, "HSE06-D3(BJ)": 7.12, "rev-vdW-DF2": 6.72, "RPBE": 5.44, "ωB97M-V": 7.55}], "agreement": {"margin": 0.03, "all methods but RPBE": {"on_each_member's_sign": {"agree": 3, "disagree": 0}, "on_each_pair's_order": {"agree": 3, "disagree": 0}}, "all methods": {"on_each_member's_sign": {"agree": 3, "disagree": 0}, "on_each_pair's_order": {"agree": 3, "disagree": 0}}, "HSE06-D3(BJ) against r²SCAN+rVV10": {"on_each_member's_sign": {"agree": 3, "disagree": 0}, "on_each_pair's_order": {"agree": 3, "disagree": 0}, "mean_difference": -0.73, "mean_absolute_difference_as_percent_of_the_mean_size": 11.0, "mean_absolute_difference_in_changes_between_members_as_percent_of_their_mean_size": 8.4}, "rev-vdW-DF2 against r²SCAN+rVV10": {"on_each_member's_sign": {"agree": 3, "disagree": 0}, "on_each_pair's_order": {"agree": 3, "disagree": 0}, "mean_difference": -1.18, "mean_absolute_difference_as_percent_of_the_mean_size": 17.9, "mean_absolute_difference_in_changes_between_members_as_percent_of_their_mean_size": 4.6}, "ωB97M-V against r²SCAN+rVV10": {"on_each_member's_sign": {"agree": 3, "disagree": 0}, "on_each_pair's_order": {"agree": 3, "disagree": 0}, "mean_difference": -0.34, "mean_absolute_difference_as_percent_of_the_mean_size": 5.1, "mean_absolute_difference_in_changes_between_members_as_percent_of_their_mean_size": 5.4}, "RPBE against r²SCAN+rVV10": {"on_each_member's_sign": {"agree": 3, "disagree": 0}, "on_each_pair's_order": {"agree": 3, "disagree": 0}, "mean_difference": -2.52, "mean_absolute_difference_as_percent_of_the_mean_size": 38.2, "mean_absolute_difference_in_changes_between_members_as_percent_of_their_mean_size": 0.4}}}, {"quantity": "the energy of the whole removal from the bulk crystal, in eV", "methods_and_checks": ["A model of a step in thermal atomic layer etching. Materials and reagents are varied systematically, so this pair needn't be a known or workable etch. Each value is the energy of its equation's right side less the left, so a large positive one is a very unfavourable step. What isn't in square brackets is a gas. Each gas is the one written molecule, though some would condense or form dimers, as those of Al and Ga do strongly. Plane-wave PAW DFT, with no zero-point terms. Learned potentials proposed the structures, r²SCAN+rVV10 converged them, and any other method is a single point on those. RPBE has no dispersion term, so can put a state that dispersion binds, as it does a large adsorbed molecule, far too high. This sort missed our check against the temperatures at which chlorosilanes and TiCl₄ begin to etch fluoride powders, which tests only an order. Over 17 cases, the energy of an atom's whole removal from one flat face in r²SCAN+rVV10 put 28 of 38 like pairs (74%) in the measured order, where the mark was 75% and chance gives 50%. Those cases rest on seven slabs, and no other ligand or sort of surface was tested. With two or more ligands on the atom, one search alone can miss a far lower form. "], "members": [{"member": "1", "note": "[Ga's share of the crystal] + C₂H₆ → GaF₂(C₂H₅) + HF.", "r²SCAN+rVV10": 3.52, "HSE06-D3(BJ)": 3.03, "rev-vdW-DF2": 2.71, "RPBE": 1.69, "ωB97M-V": 3.29}, {"member": "2", "note": "[Ga's share of the crystal] + 2 C₂H₆ → GaF(C₂H₅)₂ + 2 HF.", "r²SCAN+rVV10": 4.68, "HSE06-D3(BJ)": 4.08, "rev-vdW-DF2": 3.8, "RPBE": 2.83, "ωB97M-V": 4.38}, {"member": "3", "note": "[Ga's share of the crystal] + 3 C₂H₆ → Ga(C₂H₅)₃ + 3 HF.", "r²SCAN+rVV10": 6.13, "HSE06-D3(BJ)": 5.42, "rev-vdW-DF2": 5.2, "RPBE": 4.3, "ωB97M-V": 5.75}], "agreement": {"margin": 0.03, "all methods but RPBE": {"on_each_member's_sign": {"agree": 3, "disagree": 0}, "on_each_pair's_order": {"agree": 3, "disagree": 0}}, "all methods": {"on_each_member's_sign": {"agree": 3, "disagree": 0}, "on_each_pair's_order": {"agree": 3, "disagree": 0}}, "HSE06-D3(BJ) against r²SCAN+rVV10": {"on_each_member's_sign": {"agree": 3, "disagree": 0}, "on_each_pair's_order": {"agree": 3, "disagree": 0}, "mean_difference": -0.6, "mean_absolute_difference_as_percent_of_the_mean_size": 12.6, "mean_absolute_difference_in_changes_between_members_as_percent_of_their_mean_size": 8.4}, "rev-vdW-DF2 against r²SCAN+rVV10": {"on_each_member's_sign": {"agree": 3, "disagree": 0}, "on_each_pair's_order": {"agree": 3, "disagree": 0}, "mean_difference": -0.873, "mean_absolute_difference_as_percent_of_the_mean_size": 18.3, "mean_absolute_difference_in_changes_between_members_as_percent_of_their_mean_size": 4.6}, "ωB97M-V against r²SCAN+rVV10": {"on_each_member's_sign": {"agree": 3, "disagree": 0}, "on_each_pair's_order": {"agree": 3, "disagree": 0}, "mean_difference": -0.303, "mean_absolute_difference_as_percent_of_the_mean_size": 6.4, "mean_absolute_difference_in_changes_between_members_as_percent_of_their_mean_size": 5.7}, "RPBE against r²SCAN+rVV10": {"on_each_member's_sign": {"agree": 3, "disagree": 0}, "on_each_pair's_order": {"agree": 3, "disagree": 0}, "mean_difference": -1.84, "mean_absolute_difference_as_percent_of_the_mean_size": 38.5, "mean_absolute_difference_in_changes_between_members_as_percent_of_their_mean_size": 0.8}}}, {"quantity": "the energy of the whole removal from this site by that reagent, in eV", "methods_and_checks": ["A model of a step in thermal atomic layer etching. Materials and reagents are varied systematically, so this pair needn't be a known or workable etch. Each value is the energy of its equation's right side less the left, so a large positive one is a very unfavourable step. What isn't in square brackets is a gas. Each gas is the one written molecule, though some would condense or form dimers, as those of Al and Ga do strongly. Plane-wave PAW DFT, with no zero-point terms. Learned potentials proposed the structures, r²SCAN+rVV10 converged them, and any other method is a single point on those. RPBE has no dispersion term, so can put a state that dispersion binds, as it does a large adsorbed molecule, far too high. This sort missed our check against the temperatures at which chlorosilanes and TiCl₄ begin to etch fluoride powders, which tests only an order. Over 17 cases, the energy of an atom's whole removal from one flat face in r²SCAN+rVV10 put 28 of 38 like pairs (74%) in the measured order, where the mark was 75% and chance gives 50%. Those cases rest on seven slabs, and no other ligand or sort of surface was tested. With two or more ligands on the atom, one search alone can miss a far lower form. "], "members": [{"member": "1", "note": "[surface] + Zn(C₂H₅)₂ → [vacancy] + GaF₂(C₂H₅) + ZnF(C₂H₅). In r²SCAN+rVV10 the vacancy can heal by 1.1 eV.", "r²SCAN+rVV10": 4.03, "HSE06-D3(BJ)": 3.52, "rev-vdW-DF2": 2.96, "RPBE": 1.55, "ωB97M-V": 3.82}, {"member": "2", "note": "[surface] + 2 Zn(C₂H₅)₂ → [vacancy] + GaF(C₂H₅)₂ + 2 ZnF(C₂H₅). In r²SCAN+rVV10 the vacancy can heal by 1.1 eV.", "r²SCAN+rVV10": 3.87, "HSE06-D3(BJ)": 3.35, "rev-vdW-DF2": 2.78, "RPBE": 1.41, "ωB97M-V": 3.65}, {"member": "3", "note": "[surface] + 3 Zn(C₂H₅)₂ → [vacancy] + Ga(C₂H₅)₃ + 3 ZnF(C₂H₅). In r²SCAN+rVV10 the vacancy can heal by 1.1 eV.", "r²SCAN+rVV10": 4.0, "HSE06-D3(BJ)": 3.47, "rev-vdW-DF2": 2.92, "RPBE": 1.6, "ωB97M-V": 3.76}], "agreement": {"margin": 0.03, "all methods but RPBE": {"on_each_member's_sign": {"agree": 3, "disagree": 0}, "on_each_pair's_order": {"agree": 2, "disagree": 0, "too_close_to_tell": 1}}, "all methods": {"on_each_member's_sign": {"agree": 3, "disagree": 0}, "on_each_pair's_order": {"agree": 2, "disagree": 1}}, "HSE06-D3(BJ) against r²SCAN+rVV10": {"on_each_member's_sign": {"agree": 3, "disagree": 0}, "on_each_pair's_order": {"agree": 2, "disagree": 0, "too_close_to_tell": 1}, "mean_difference": -0.52, "mean_absolute_difference_as_percent_of_the_mean_size": 13.1, "mean_absolute_difference_in_changes_between_members_as_percent_of_their_mean_size": 12.5}, "rev-vdW-DF2 against r²SCAN+rVV10": {"on_each_member's_sign": {"agree": 3, "disagree": 0}, "on_each_pair's_order": {"agree": 2, "disagree": 0, "too_close_to_tell": 1}, "mean_difference": -1.08, "mean_absolute_difference_as_percent_of_the_mean_size": 27.2, "mean_absolute_difference_in_changes_between_members_as_percent_of_their_mean_size": 12.5}, "ωB97M-V against r²SCAN+rVV10": {"on_each_member's_sign": {"agree": 3, "disagree": 0}, "on_each_pair's_order": {"agree": 2, "disagree": 0, "too_close_to_tell": 1}, "mean_difference": -0.223, "mean_absolute_difference_as_percent_of_the_mean_size": 5.6, "mean_absolute_difference_in_changes_between_members_as_percent_of_their_mean_size": 18.7}, "RPBE against r²SCAN+rVV10": {"on_each_member's_sign": {"agree": 3, "disagree": 0}, "on_each_pair's_order": {"agree": 2, "disagree": 0, "too_close_to_tell": 1}, "mean_difference": -2.45, "mean_absolute_difference_as_percent_of_the_mean_size": 61.7, "mean_absolute_difference_in_changes_between_members_as_percent_of_their_mean_size": 50.0}}}]}